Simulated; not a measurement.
{"formula": "SrRu2As2", "space_group": "I4/mmm", "property": "surface energy and work function", "of": {"face": "(1 0 3)", "termination": "Ru, with As at 0.51 Å beneath it as cut"}, "method": {"name": "r²SCAN on a slab", "program": "dft", "known_error": "In our r²SCAN tests, work functions were 0.2 eV too low on average and up to 0.7 (37 faces of 16 crystals), and five elements' mean surface energies within 21% of measurement; compounds' are untested."}, "notes": ["The surface stress is rough: in our test on one face of a metal, it went from 0.8 to 1.9 N/m with the mesh and the thickness.", "The cut breaks 11.3 Sr–As (3.37 Å), 5.7 Ru–As (2.41 Å) and 5.7 Ru–Ru (2.95 Å) bonds per nm², for the two new faces together.", "The slab is bare and stoichiometric. A learned potential (PET-OMat) chose its cut and starting positions, from which r²SCAN relaxed it. A reconstruction may have been missed, and no other thickness was tried."], "values": {"surface_energy_J_per_m2": 1.15, "work_function_eV": 3.87, "tensile_surface_stress_averaged_over_directions_N_per_m": 0.9, "outer_atoms_move_out_from_slab_middle_A": {"Ru": -0.26}}, "structure": {"cell": {"a": 4.165, "c": 11.463}, "sites": [["Sr", "2a", 0, 0, 0], ["Ru", "4d", 0, 0.5, 0.25], ["As", "4e", 0, 0, 0.3565]], "relaxed_in": "r²SCAN", "starting_structure": "a calculated one from the Materials Project", "slab": {"atoms": 30, "thickness_A": 16.9, "surface_cell": {"a": 4.17, "b": 8.73, "gamma": 103.8}}}, "ground_state": {"method": "r²SCAN", "program": "dft", "energy_above_hull_meV_per_atom": 0, "magnetic_order": "none"}, "run_times": {"this_property": ["The learned potential PET-OMat, first guess at the structure, which DFT may not use (5 atoms): 7 s on 4 vCPUs (AMD EPYC).", "The learned potential PET-OMat, screening and relaxations of candidate slabs, 3 runs (at most 112 atoms): from 28 s (1 face) to 1.8 min (12 faces) on 16 vCPUs (AMD EPYC), summing to 3.2 min.", "r²SCAN relaxation in a fixed cell (30 atoms, 49 k-points, cell with vacuum, 5 steps): 95 s on 4 vCPUs (AMD EPYC 9R45).", "r²SCAN relaxation in a fixed cell, 2 runs (cell with vacuum): 26 s (20 atoms, 81 k-points, 5 steps) and 1.9 min (30 atoms, 45 k-points, 6 steps) on 16 vCPUs.", "r²SCAN single point, 4 runs: from 54 s (5 atoms, 2,873 k-points) to 5.3 min (30 atoms, 100 k-points, cell with vacuum) on 4 vCPUs (Intel Xeon), summing to 8.8 min.", "r²SCAN single point, 2 runs (cell with vacuum): 22 s (20 atoms, 169 k-points) and 49 s (30 atoms, 91 k-points) on 16 vCPUs (AMD EPYC).", "Together these used 2.5 vCPU-hours.", "These runs were for 3 cuts of its faces together."]}}